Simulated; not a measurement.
{"formula": "Zr2CuAuGa2", "space_group": "P3m1", "property": "band gap", "method": {"name": "HSE06, without phonons or spin–orbit coupling, but for the values that name the coupling", "program": "dft", "known_error": "In our tests HSE06 closed several narrow gaps, of up to 0.3 eV, and an optical one of 0.75 eV. A zero can also be false where the real crystal has a lower symmetry."}, "values": {"band_gap_eV": 0.0, "band_gap_with_spin_orbit_eV": 0.0}, "structure": {"cell": {"a": 4.269, "c": 6.684}, "sites": [["Zr", "1a", 0, 0, 0], ["Zr", "1a", 0, 0, 0.4867], ["Cu", "1b", "1/3", "2/3", 0.2049], ["Au", "1b", "1/3", "2/3", 0.79], ["Ga", "1c", "2/3", "1/3", 0.2677], ["Ga", "1c", "2/3", "1/3", 0.7027]], "relaxed_in": "r²SCAN", "starting_structure": "a calculated one from the Open Quantum Materials Database"}, "ground_state": {"method": "r²SCAN", "program": "dft", "energy_above_hull_meV_per_atom": 7, "band_gap_eV": 0.0, "band_gap_with_spin_orbit_eV": 0.0, "magnetic_order": "none"}, "notes_on_the_results": {"notes": ["The valence and conduction bands overlap, by at least 0.65 eV.", "When HSE06 is made self-consistent with spin–orbit coupling, any gap is still under 0.05 eV."]}, "run_times": {"this_property": ["HSE06 single point with band energies (6 atoms, 196 k-points, bands at 6 k-points): 1.7 min on 16 vCPUs (AMD EPYC).", "HSE06+SOC single point with band energies (6 atoms, 196 k-points, bands at 4 k-points): 7.5 min on 16 vCPUs (AMD EPYC).", "Together these used 2.5 vCPU-hours."]}}